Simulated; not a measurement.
{"formula": "YMnO4", "space_group": "I4_1/amd", "property": "Bader charges", "method": {"name": "r²SCAN+U (U = 1.7 eV on Mn), with Bader's analysis of the density", "program": "our DFT code", "known_error": "In our tests on over 100 crystals, our DFT code's and VASP's mean charges of an element differed by 0.01 e in the median, and by about 0.3 e at most, in perchlorates, where our DFT code's match a calculation with all the electrons."}, "notes": ["A Bader charge is not an oxidation state: in a salt it's usually smaller, and in an alloy it also counts how the atoms share the space.", "Our own script averages the atoms' charges, and gives any maximum of the density on a bond between two like atoms of a non-metal or metalloid to those atoms.", "The remaining notes are on the crystal's structure and ground state.", "In our tests on oxides, the gap in r²SCAN with a U missed measured ones by 0.5 eV on average, and was about as often too wide as too narrow.", "r²SCAN+U can choose the wrong magnetic order, or give one to a crystal that really has none."], "caution": "The crystal's structure or ground state is in some doubt; see the notes after the results.", "values": {"mean_charges_e": {"Y": 2.31, "Mn": 2.01, "O": -1.08}, "mean_basin_volumes_Å3": {"Y": 11.9, "Mn": 7.7, "O": 14.7}}, "structure": {"origin_choice": 2, "cell": {"a": 7.105, "c": 6.214}, "sites": [["Y", "4a", 0, 0.75, 0.125], ["Mn", "4b", 0, 0.25, 0.375], ["O", "16h", 0, 0.069, 0.1993]], "relaxed_in": "r²SCAN+U (U = 1.7 eV on Mn)", "starting_structure": "a calculated one from the Alexandria database"}, "ground_state": {"method": "r²SCAN+U", "program": "our DFT code", "energy_above_hull_meV_per_atom": 133, "magnetic_order": "antiferromagnetic"}, "notes_on_the_results": {"notes": ["The remaining notes are on the crystal's structure and ground state.", "In rougher runs, whose k-points may differ, another magnetic order lies only 1.4 meV per Mn above the one that is given, and has a gap in r²SCAN+U that is about 0.4 eV narrower."]}, "run_times": {"this_property": ["Our DFT code, r²SCAN+U single point with Bader charges (12 atoms, 256 k-points, spin-polarised): 50 s on 4 vCPUs (AMD EPYC)."]}}